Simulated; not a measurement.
{"formula": "LiPdGa", "space_group": "P-3m1", "property": "optical response and colour of a metal", "method": {"name": "r²SCAN", "program": "dft", "known_error": "In our tests on 21 metals, its reflectance near 633 nm missed the measured one by 4 percentage points in the median, but by 19 to 28 in copper, TiN and AuAl₂, and in an earlier test by 38 in VN."}, "notes": ["The spectrum is that of independent particles, without local fields or spin–orbit coupling. The free electrons' damping isn't calculated, but taken as 0.1 eV. The transitions between bands are smeared by 0.1 eV, and their lifetimes, which would smooth peaks and dips, are left out.", "A reflectance is a flat surface's at normal incidence, and the colour is that of its mirror reflection in daylight. They and ε are means over polarisations. The film is free-standing and has that mean ε, and the sunlight is AM1.5G. The sphere is far smaller than the wavelength, and a value for a range is a mean over photon energy.", "The lowest plasmon is taken as the first energy at which ε₁ rises through zero with an ε₂ under 2, or under 5 if that zero is sharp. The strongest peak of energy loss can lie far higher. Over 8 eV ε₁ often grazes zero, so the plasmon can be many eV wide, and another zero could have counted. Its energy hasn't been tested against measurement."], "structure": {"cell": {"a": 4.321, "c": 5.186}, "sites": [["Li", "1a", 0, 0, 0], ["Li", "1b", 0, 0, 0.5], ["Pd", "2d", "1/3", "2/3", 0.1847], ["Ga", "2d", "1/3", "2/3", 0.6867]], "relaxed_in": "r²SCAN", "starting_structure": "a guess, made by putting other elements into another crystal's structure, and relaxing or resizing it with learned potentials"}, "values": {"unscreened_plasma_energy_of_free_electrons_eV": 7.11, "least_unscreened_plasma_energy_over_polarisations_eV": 6.83, "polarisation_of_plasmon_and_onset": "along c", "lowest_plasmon_eV": 13.73, "interband_onset_eV": null, "reflectance_percent": {"450 nm": 50, "550 nm": 60, "633 nm": 75, "650 nm": 75}, "permittivity_at_633_nm": {"ε1": -13, "ε2": 10}, "interband_ε2": {"0.5 eV": 17, "0.75 eV": 16, "1 eV": 18, "1.25 eV": 16, "1.5 eV": 17, "2 eV": 8.7, "3 eV": 8.6, "5 eV": 4.7}, "plasmonic_quality_−ε1/ε2_at_633_nm": 1.3, "colour_CIELAB": {"L*": 83, "a*": 6, "b*": 12, "C*": 14}, "sunlight_absorbed_by_an_opaque_piece_percent": 29, "daylight_through_a_10_nm_film_percent": 44, "width_of_hyperbolic_range_eV": 0.0, "absorption_of_a_small_sphere_in_water_um2_per_um3": {"400 to 700 nm": 28, "700 to 1350 nm": 4.1}, "mean_interband_ε2_from_800_to_2500_nm": 16}, "ground_state": {"method": "r²SCAN", "program": "dft", "energy_above_hull_meV_per_atom": 0, "magnetic_order": "none"}, "notes_on_the_results": {"notes": ["The free electrons' plasma energy is 7.11 eV (6.8 across c and 7.7 along c). The plasmon is given for light polarised along c, where the crystal conducts best. That polarisation's ε₁ first rises through zero at 2.24 eV, but with an ε₂ of 6.5 that is too damped to count as a plasmon. The lowest zero that is sharp, or has little loss, is the plasmon at 13.73 eV.", "Up to 8 eV, the mean ε₂ of the transitions between bands has local peaks of 9.7 at 2.7 eV and 6.2 at 5.9 eV. For light polarised along c, the ε₂ of the transitions between bands is already over 1 at 0.3 eV, the lowest energy that is looked at, so no onset is given. A clear window, in which it stays under 1 just above the plasmon, is looked for only where the plasmon lies under 5 eV.", "The absorption of a small sphere of it in water has no strong, clear peak between 0.5 and 5 eV, but rises to 71 μm² per μm³ by 5 eV. The sphere's plasmon needs ε₁ near −3.5 and a small ε₂.", "From 4.42 eV to 5.95 eV, ε₁ is negative for one polarisation and positive for another, and that is the widest of several such stretches. But to count as hyperbolic it has to be larger in size than ε₂ in both, and no such range is 0.05 eV wide. Within that stretch it comes nearest at 5.43 eV, where ε is 1.1 + 5.0i across c and −0.97 + 4.1i along c."]}, "run_times": {"this_property": ["r²SCAN single point with independent-particle optics (6 atoms, 900 k-points, 72 bands, k·p interpolation between the k-points): 65 s on 4 vCPUs (Intel Xeon)."]}}